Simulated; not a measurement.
{"formula": "Cu4W3MoO16", "space_group": "P1", "property": "altermagnetism and spin splitting", "method": {"name": "r²SCAN+U (U = 3 eV on Cu, 3 eV on W and 2.7 eV on Mo)", "program": "dft", "known_error": "Its classing of a given order agreed with a second analysis for all 137 antiferromagnets in our tests, so it is as sure as the calculated order and structure."}, "notes": ["The values leave out spin–orbit coupling.", "The remaining notes are on the crystal's structure and ground state.", "In our tests on ten oxides and oxychlorides of divalent Cu, the gap in r²SCAN with a U missed measured ones by 0.4 eV on average, and was from 1.0 too narrow to 0.4 too wide.", "r²SCAN+U can choose the wrong magnetic order, or give one to a crystal that really has none."], "structure": {"cell": {"a": 4.876, "b": 7.016, "c": 8.02, "alpha": 102.4, "beta": 92.92, "gamma": 90.35}, "sites": [["Cu", "1a", 0, 0, 0], ["Cu", "1a", 0.0037, 0.4989, 0.4954], ["Cu", "1a", 0.4937, 0.8363, 0.1496], ["Cu", "1a", 0.4946, 0.3366, 0.6469], ["W", "1a", -0.0072, 0.9928, 0.4766], ["W", "1a", 0.5022, 0.8428, 0.6721], ["W", "1a", 0.5031, 0.3438, 0.1739], ["Mo", "1a", -0.0077, 0.4932, 0.974], ["O", "1a", 0.1507, 0.2402, 0.5163], ["O", "1a", 0.1489, 0.7392, 0.0175], ["O", "1a", 0.1947, 0.9812, 0.7275], ["O", "1a", 0.196, 0.4803, 0.2302], ["O", "1a", 0.2949, 0.3549, 0.9222], ["O", "1a", 0.3008, 0.8546, 0.422], ["O", "1a", 0.344, 0.0952, 0.132], ["O", "1a", 0.3439, 0.5952, 0.6324], ["O", "1a", 0.6755, 0.3658, 0.3776], ["O", "1a", 0.6738, 0.5835, 0.1211], ["O", "1a", 0.6752, 0.8669, 0.8754], ["O", "1a", 0.6771, 0.085, 0.6215], ["O", "1a", 0.8164, 0.251, 0.0278], ["O", "1a", 0.8181, 0.751, 0.5276], ["O", "1a", 0.8177, 0.4689, 0.7739], ["O", "1a", 0.8203, 0.9678, 0.2732]], "relaxed_in": "r²SCAN+U (U = 3 eV on Cu, 3 eV on W and 2.7 eV on Mo)", "starting_structure": "a calculated one from the Materials Project"}, "values": {"is_altermagnet": false, "largest_spin_moment_within_a_sphere_μB": 0.73}, "ground_state": {"method": "r²SCAN+U", "program": "dft", "energy_above_hull_meV_per_atom": 0, "magnetic_order": "antiferromagnetic"}, "notes_on_the_results": {"notes": ["In the calculated order, spins are parallel out to 2.98 Å, and opposed in all of the Cu1–Cu3 pairs at 3.12 Å and in all of the Cu2–Cu4 pairs at 3.13 Å. An element's sites are numbered as they come in the structure. The real crystal's pattern can be another.", "It isn't an altermagnet, since a translation takes one spin's atoms to the other's, which makes the two spins' bands the same at every k-point. None of the orders that were searched is one."]}}